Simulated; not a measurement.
{"formula": "CsRb2SbCl6", "space_group": "R3", "property": "spin–orbit splittings at the band edges", "method": {"name": "r²SCAN with spin–orbit coupling", "program": "dft", "known_error": "In our tests on 11 semiconductors with no atom heavier than tellurium, r²SCAN's split-off energies were typically 5% under the measured ones (in Carrier and Wei, arXiv:cond-mat/0403409), while its gaps are usually too narrow, and its spin splittings have had only one test against measurement (Sakano et al., arXiv:1205.3005)."}, "notes": ["The bands, and so the gap, were made self-consistent with spin–orbit coupling, with no atom moved.", "Coordinates of k are in the reciprocal axes of the conventional cell.", "The remaining notes are on the crystal's structure and ground state.", "The gap of a halide in r²SCAN+rVV10 is typically 25 to 35% too narrow, by our tests.", "With spin–orbit coupling a gap in r²SCAN+rVV10 is usually too narrow, so it needn't be nearer the real one than the gap without."], "values": {"r²SCAN_gap_without_the_coupling_eV": 3.97, "r²SCAN_gap_with_the_coupling_eV": 3.67, "valence_top_at": "zone-boundary point k = (0.5, 0, 0.5)", "conduction_bottom_at": "near k = (0.5, −0.08, 0.46)", "valence_spin_splitting_meV": 0, "valence_spin_splitting_coefficient_α_eV_Å": "under 0.05", "conduction_split_off_energy_eV": 0.55, "conduction_spin_splitting_meV": 23, "conduction_spin_splitting_coefficient_α_eV_Å": 0.17}, "structure": {"cell": {"a": 8.091, "c": 19.445}, "sites": [["Cs", "3a", 0, 0, 0], ["Rb", "3a", 0, 0, 0.2185], ["Rb", "3a", 0, 0, 0.7338], ["Sb", "3a", 0, 0, 0.5137], ["Cl", "9b", 0.0084, 0.7518, 0.5968], ["Cl", "9b", 0.0624, 0.3536, 0.1111]], "relaxed_in": "r²SCAN+rVV10", "starting_structure": "a calculated one from the Alexandria database"}, "ground_state": {"method": "r²SCAN+rVV10", "program": "dft", "energy_above_hull_meV_per_atom": 61, "magnetic_order": "none"}, "notes_on_the_results": {"notes": ["Without the coupling, the conduction edge at the zone-boundary point k = (0, 0, 1.5) has three levels within 227 meV. With it, the second pair of levels there lies 513 meV higher than the first, and the third 662 meV higher. That fits one threefold level which the crystal field has split, with a split-off energy of 554 meV, though the levels' orbitals weren't examined.", "Without the coupling, the valence edge isn't a threefold level that lies clear of the other bands, so it gets no split-off energy.", "Spins at the valence edge: the band's two branches lie within 1 meV of each other. Near the zone-boundary point k = (0.5, 0, 0.5) they have no splitting that is linear in k, or one with a coefficient under 0.05 eV Å. The fit gives about 0.026, which is too small to be resolved here.", "Spins at the conduction edge: the band's two branches lie 23 meV apart. The edge lies 0.076 Å⁻¹ from the zone-boundary point k = (0.5, 0, 0.5), where time reversal makes them meet, and 5.3 meV lower than the band there. Near that point they part by 2αk, with a linear coefficient α of 0.17 eV Å roughly across [0 2 −3] and next to nothing along it. The spins mix Rashba's pattern with a radial one. Their component along any one axis makes up at most 70% of their squared length, with each direction of k weighted by its splitting squared. The points that are equivalent to it, or nearly, have other axes, and over them all the share is 46%. Rashba's pattern makes up 73% of the spins' squared length, with the same weights."]}, "run_times": {"this_property": ["r²SCAN single point, 2 runs (10 atoms): 8 s (3×3×3 k-mesh) and 31 s (5×5×5 k-mesh) on 4 vCPUs (Intel Xeon).", "r²SCAN single point with band energies, 2 runs (10 atoms, 3×3×3 k-mesh): 24 s (bands at 48 k-points) and 32 s (bands at 26 k-points) on 4 vCPUs (Intel Xeon).", "r²SCAN+SOC single point with band energies (10 atoms, 3×3×3 k-mesh, with a search for the band edges over many further k-points): 45 s on 16 vCPUs (Intel Xeon).", "Together these used 18 vCPU-minutes."]}}